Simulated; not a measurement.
{"formula": "ErMgAg", "space_group": "P-62m", "property": "relaxed structure and formation energy", "method": {"name": "r²SCAN", "program": "our DFT code", "known_error": "On compounds of trivalent lanthanides with 4f in the core in our tests, it missed measured volumes by 1.5% and five formation enthalpies by 0.1 eV per atom on average. Its competing phases and elements may have used one too. Put on one zero, their energies agreed within 0.13 meV per atom in nine of ten, but about one magnetic run in fifty ended in another state."}, "notes": ["A learned potential took the relaxation's first steps, and DFT finished it. No distortion of lower symmetry was looked for, except any that an order of spins or orbitals brings, so the crystal may be unstable against one.", "The hull is built from a list of measured and predicted phases of these elements, in the same method. Most of those were relaxed by a learned potential and then loosely by DFT, which in a few left the potential's cell as it was.", "The states at the Fermi level are averaged over about 0.1 eV.", "A label such as Ag1 counts that element's sites, in the structure's order.", "Our list of phases has no other structure of this formula, so none was compared.", "Er is calculated as trivalent, with its 4f electrons held in the core, so their moment and levels are left out. Its PAW file is pslibrary's, regenerated with an added f projector that was set by agreement with VASP.", "Holding 4f in the core leaves false steps in formation energy from one lanthanide to the next. The energy above the hull mostly cancels these steps. A frozen 4f shell overstates the lanthanides' contraction. In our r²SCAN tests against measured cells, insulators' volumes were typically 2% too large with Pr or Nd and 1 to 2% too small with Dy to Tm, against 0.5% too large with Y, La or Lu."], "structure": {"cell": {"a": 7.564, "c": 4.136}, "sites": [["Er", "3f", 0.4138, 0, 0], ["Mg", "3g", 0.7546, 0, 0.5], ["Ag", "1a", 0, 0, 0], ["Ag", "2d", "1/3", "2/3", 0.5]], "relaxed_in": "r²SCAN", "before_relaxation": {"source": "a calculated one from the Materials Project", "space_group": "P-62m", "cell": {"a": 7.495, "c": 4.203}, "sites": [["Er", "3f", 0.4141, 0, 0], ["Mg", "3g", 0.7569, 0, 0.5], ["Ag", "1a", 0, 0, 0], ["Ag", "2d", "1/3", "2/3", 0.5]]}}, "values": {"formation_energy_eV_per_atom": -0.278, "energy_above_hull_meV_per_atom": 0, "band_gap_eV": 0.0, "states_at_fermi_level_per_eV_per_atom": 0.76, "unenhanced_sommerfeld_coefficient_mJ_per_K2_per_mol_of_atoms": 1.79, "density_g_per_cm3": 7.28, "volume_Å3_per_atom": 22.77, "magnetic_order_without_4f_moments": "none", "dimensions_of_bonding": 3, "is_polar": false, "nearest_neighbours_Å": {"Mg–Ag": 2.78, "Er–Ag": 3.08}, "neighbours": {"Er": "5 Ag (4 at 3.08 and 1 at 3.13 Å) and 6 Mg (2 at 3.31 and 4 at 3.42 Å)", "Mg": "4 Ag (2 at 2.78 and 2 at 2.91 Å), 2 Mg at 3.21 Å and 6 Er (2 at 3.31 and 4 at 3.42 Å)", "Ag1": "6 Mg at 2.78 Å and 3 Er at 3.13 Å", "Ag2": "3 Mg at 2.91 Å and 6 Er at 3.08 Å"}, "shortest_distances_of_other_pairs_Å": {"Er–Er": 3.95}, "lowest_mixture_of_other_formulas": [{"formula": "Er2MgAg2", "space_group": "P4/mbm", "share_of_atoms": 0.714, "formation_energy_eV_per_atom": -0.293, "structure_is_by_analogy": true}, {"formula": "ErMg4Ag", "space_group": "P-62m", "share_of_atoms": 0.286, "formation_energy_eV_per_atom": -0.139, "structure_is_by_analogy": true}], "energy_above_that_mixture_meV_per_atom": -29}, "notes_on_the_results": {"notes": ["The formation energy is relative to hcp Er (taken without spin, though weak 5d moments would lower it by about 20 meV per atom), hcp Mg and fcc Ag.", "The relaxed crystal is itself among the listed phases, one from the Materials Project, and the Materials Project or the COD lists a sample in its space group.", "No lower state came from starting with parallel or opposed spins. The first, coarse run had moments, which died in the relaxation."]}, "run_times": {"relaxation_and_ground_state": ["Our DFT code, r²SCAN single point, 10 runs (9 atoms): from 10 s (250 k-points, light settings) to 25 s (225 k-points, spin-polarised, light settings) on 4 vCPUs (AMD EPYC), summing to 3.0 min.", "Our DFT code, r²SCAN single point, 4 runs (18 atoms, spin-polarised, light settings): from 16 s to 37 s (both of those: 5×5×5 k-mesh) on 16 vCPUs (AMD EPYC), summing to 2.1 min.", "Our DFT code, r²SCAN relaxation, 3 runs (9 atoms, 6 steps): from 14 s (588 k-points) to 19 s (225 k-points, spin-polarised) on 16 vCPUs (AMD EPYC), summing to 52 s.", "Our DFT code, r²SCAN single point with band energies (9 atoms, 270 k-points, bands at 120 k-points): 15 s on 16 vCPUs (AMD EPYC).", "Together these used 63 vCPU-minutes."]}}